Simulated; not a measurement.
{"formula": "Cr6Rh5Ir", "space_group": "Immm", "property": "relaxed structure and formation energy", "method": {"name": "r²SCAN", "program": "dft", "known_error": "On magnetic metals in our tests, it missed measured formation enthalpies by 0.08 eV per atom and volumes by 2% on average. Its competing phases and elements may have used any of our builds. Put on one zero, their energies agreed within 0.13 meV per atom in nine of ten, but about one magnetic run in fifty ended in another state."}, "notes": ["A learned potential took the relaxation's first steps, and DFT finished it. No distortion of lower symmetry was looked for, except any that an order of spins or orbitals brings, so the crystal may be unstable against one.", "In our tests the cohesive energies of 22 transition metals missed by 0.4 eV per atom on average, and a compound carries its elements' errors in proportion.", "The states at the Fermi level are averaged over about 0.1 eV.", "A label such as Cr1 counts that element's sites, in the structure's order.", "The formation energy is relative to antiferromagnetic bcc Cr, fcc Rh and fcc Ir.", "Our list of phases has no other structure of this formula, so none was compared.", "r²SCAN puts the magnetic metals Cr, Fe and Co too low in energy beside many of their compounds, so one that has been made can seem unstable, most of all where that element is among its competing phases. In our tests, the formation energies of CoSb, Co₂P, Zr₂Co, HfCo₂, FeGe, FeSi and Cr₃Si lay about 0.1 to 0.2 eV per atom above measured ones, but those of Pt's alloys with Cr or Fe (CrPt₃, FePt, FePt₃ and Fe₃Pt) lay about as far below.", "r²SCAN can give a metal moments that are too large, or that the real one lacks, and can choose the wrong order.", "r²SCAN's large moments on Cr made several metals' volumes over 5% too large in our tests."], "values": {"formation_energy_eV_per_atom": -0.165, "energy_above_hull_meV_per_atom": 10, "cohesive_energy_eV_per_atom": 4.77, "band_gap_eV": 0.0, "states_at_fermi_level_per_eV_per_atom": 1.05, "unenhanced_sommerfeld_coefficient_mJ_per_K2_per_mol_of_atoms": 2.48, "density_g_per_cm3": 10.36, "volume_Å3_per_atom": 13.61, "magnetic_order": "antiferromagnetic", "kind_of_order_is_decided_in_this_method": true, "net_moment_μB_per_formula_unit": 0.0, "formation_energy_with_spin_orbit_eV_per_atom": -0.164, "band_gap_with_spin_orbit_eV": 0.0, "states_at_fermi_level_with_spin_orbit_per_eV_per_atom": 1.07, "dimensions_of_bonding": 3, "is_polar": false, "nearest_neighbours_Å": {"Cr–Ir": 2.66, "Cr–Rh": 2.66}, "neighbours": {"Cr1": "6 Rh at 2.66 Å, 2 Ir at 2.66 Å and 4 Cr at 2.72 Å [cuboctahedron]", "Cr2": "1 Ir at 2.66 Å, 7 Rh (6 at 2.66 and 1 at 2.67 Å) and 4 Cr at 2.72 Å [cuboctahedron]", "Rh1": "8 Cr at 2.66 Å and 4 Rh at 2.71 Å [cuboctahedron]", "Rh2": "8 Cr (6 at 2.66 and 2 at 2.67 Å) and 4 Rh (2 at 2.71 and 2 at 2.72 Å) [cuboctahedron]", "Rh3": "8 Cr at 2.66 Å, 2 Ir at 2.72 Å and 2 Rh at 2.72 Å [cuboctahedron]", "Ir": "8 Cr at 2.66 Å and 4 Rh at 2.72 Å [cuboctahedron]"}, "shortest_distances_of_other_pairs_Å": {"Ir–Ir": 3.85}, "lowest_mixture_of_other_formulas": [{"formula": "CrRh", "space_group": "Pmma", "share_of_atoms": 0.833, "formation_energy_eV_per_atom": -0.159, "structure_is_by_analogy": true}, {"formula": "CrIr", "space_group": "Cmmm", "share_of_atoms": 0.167, "formation_energy_eV_per_atom": -0.253, "structure_is_by_analogy": true}], "energy_above_that_mixture_meV_per_atom": 10}, "structure": {"cell": {"a": 3.847, "b": 7.358, "c": 11.536}, "sites": [["Cr", "4g", 0, 0.2504, 0], ["Cr", "8l", 0, 0.2499, 0.3335], ["Rh", "2b", 0, 0.5, 0.5], ["Rh", "4i", 0, 0, 0.166], ["Rh", "4j", 0.5, 0, 0.333], ["Ir", "2c", 0.5, 0.5, 0]], "relaxed_in": "r²SCAN", "before_relaxation": {"source": "a calculated one from the Alexandria database", "space_group": "Immm", "cell": {"a": 3.79, "b": 7.325, "c": 11.514}, "sites": [["Cr", "4g", 0, 0.2505, 0], ["Cr", "8l", 0, 0.2497, 0.3356], ["Rh", "2b", 0, 0.5, 0.5], ["Rh", "4i", 0, 0, 0.1666], ["Rh", "4j", 0.5, 0, 0.3325], ["Ir", "2c", 0.5, 0.5, 0]]}}, "notes_on_the_results": {"notes": ["The values with spin–orbit coupling rest on a further run, with no atom moved and the spins started along c. All the others leave it out. The coupling's change in the states at the Fermi level is only rough, above all near a band's edge, since its tetrahedra aren't corrected for the bands' curvature.", "The hull is built from a list of measured and predicted phases of these elements, in the same method. Most of those were relaxed by a learned potential and then loosely by DFT, which in a few left the potential's cell as it was. Where a further search of such a phase's structure and magnetic order ended lower and lowers the hull, that result counts."]}, "run_times": {"relaxation_and_ground_state": ["The learned potential PET-OMat, first guess at the structure, which DFT may not use (12 atoms): 10 s on 4 vCPUs (AMD EPYC).", "r²SCAN single point, 14 runs: from 18 s (12 atoms, 189 k-points, spin-polarised, light settings) to 90 s (12 atoms, 225 k-points, spin-polarised, light settings) on 4 vCPUs (Intel Xeon), summing to 12 min.", "r²SCAN single point, 27 runs (spin-polarised): from 8 s (12 atoms, 300 k-points, light settings) to 66 s (24 atoms, 270 k-points) on 16 vCPUs, summing to 11 min.", "r²SCAN relaxation, 12 runs: from 7 s (12 atoms, 288 k-points, 4 steps) to 2.8 min (24 atoms, 120 k-points, spin-polarised, 12 steps) on 16 vCPUs, summing to 7.5 min.", "r²SCAN single point (12 atoms, 189 k-points, spin-polarised, light settings): 58 s on 4 vCPUs (Intel Xeon).", "r²SCAN single point (12 atoms, 288 k-points, spin-polarised, light settings): 34 s on 16 vCPUs (Intel Xeon).", "r²SCAN single point with band energies (24 atoms, 270 k-points, bands at 150 k-points, spin-polarised): 2.2 min on 16 vCPUs (Intel Xeon).", "r²SCAN single point with density of states (24 atoms, 72 k-points, 576-point k-mesh for the density of states, spin-polarised): 28 s on 16 vCPUs (AMD EPYC).", "r²SCAN+SOC single point with density of states (24 atoms, 72 k-points, 576-point k-mesh for the density of states): 2.4 min on 16 vCPUs (AMD EPYC).", "Together these used 7.2 vCPU-hours."]}}